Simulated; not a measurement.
{"formula": "KAlH4P4O14", "space_group": "P-1", "property": "vacancy", "of": {"defect": "K vacancy", "charge": 0}, "method": {"name": "r²SCAN+rVV10 supercell, relaxed in a fixed cell", "program": "dft", "known_error": "In 25 pure metals the vacancy's energy was 0.3 eV from the measured one on average and up to 1.1 eV off, and five vacancies other than O's in compounds with a gap were 0.2 to 1.1 eV too low; no alloy or metallic compound was checked, and of magnetic compounds only two oxides, whose O vacancies were 0.3 and 0.9 eV too high."}, "notes": ["It is in a supercell of 120 atoms that repeats every 10.5 Å.", "In the compound the chemical potential of K is at most its element's, and wherever it is lower, the vacancy costs less by as much.", "Only the neutral defect was calculated, though in a crystal with a gap a charged one may cost less.", "The remaining notes are on the crystal's structure and ground state.", "The gap in r²SCAN+rVV10 is typically 20 to 30% too narrow, by our tests."], "caution": "Some of these results are doubtful; see the notes after them.", "structure": {"cell": {"a": 4.849, "b": 7.377, "c": 7.648, "alpha": 82.54, "beta": 84.25, "gamma": 74.63}, "sites": [["K", "1a", 0, 0, 0], ["Al", "1c", 0, 0.5, 0], ["H", "2i", 0.1224, 0.7878, 0.4156], ["H", "2i", 0.3093, 0.9965, 0.616], ["P", "2i", 0.3156, 0.2368, 0.3175], ["P", "2i", 0.4214, 0.6085, 0.2294], ["O", "2i", 0.1667, 0.2779, 0.1478], ["O", "2i", 0.1638, 0.1614, 0.4794], ["O", "2i", 0.2483, 0.629, 0.0709], ["O", "2i", 0.2644, 0.4111, 0.8129], ["O", "2i", 0.3054, 0.7807, 0.3364], ["O", "2i", 0.3696, 0.4319, 0.3606], ["O", "2i", 0.3817, 0.8982, 0.7174]], "relaxed_in": "r²SCAN+rVV10", "starting_structure": "a calculated one from the Materials Project"}, "values": {"formation_energy_with_its_atom_put_in_its_element_eV": 6.57, "the_same_with_no_atom_moved_eV": 6.73, "element_as": "bcc K (space group Im-3m)", "change_of_net_moment_muB": 1.0}, "ground_state": {"method": "r²SCAN+rVV10", "program": "dft", "energy_above_hull_meV_per_atom": 0, "magnetic_order": "none"}, "notes_on_the_results": {"notes": ["Relaxing moves the nearest atoms: 8 O by between 0.06 Å inwards and 0.08 Å outwards; 2 H by 0.09 Å inwards.", "The crystal's gap in r²SCAN+rVV10 is 6.52 eV, and the vacancy leaves 1.0 holes in the valence band or near it.", "Many real oxides, nitrides and halides trap a hole on one or two anions beside a cation's vacancy, and a functional without exact exchange tends to spread it. So such a vacancy's empty levels may lie much deeper in the gap, and nothing here shows that it is a shallow acceptor.", "A learned potential (PET-OMat) gave DFT its first guess, and found no other low minimum by pushing the atoms around this vacancy."]}, "run_times": {"this_property": ["The learned potential PET-OMat, relaxations of a supercell with a vacancy (119 atoms, 1 defect position): 4.8 min on 16 vCPUs (AMD EPYC).", "r²SCAN+rVV10 relaxation in a fixed cell, 3 runs (8 k-points): from 47 s (120 atoms, 7 steps) to 61 s (119 atoms, spin-polarised, 4 steps) on 16 vCPUs (Intel Xeon), summing to 2.8 min.", "r²SCAN+rVV10 single point, 6 runs: from 5 s (24 atoms, 40 k-points) to 80 s (119 atoms, 18 k-points, spin-polarised) on 16 vCPUs, summing to 3.7 min.", "Together these used 3.0 vCPU-hours.", "Its runs, timed or not, include those on the perfect crystal, but not any shared ones behind its element's energy."]}}